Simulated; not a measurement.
{"formula": "BaIrF6", "space_group": "R-3m", "property": "band gap and magnetic moments under pressure", "method": {"name": "r²SCAN, from cells of slightly less and more volume with the shape and atoms relaxed, at 0 K", "program": "The DFT code (and the DFT code for the ground state's spin–orbit coupling)", "known_error": "In our tests of r²SCAN on nine mostly stiff crystals without moments, the gap's dE/d ln V was on average 1.0 eV from the measured one and its dE/dP 7 meV per GPa, though a soft crystal's error per GPa can be many times that, and those tests say nothing of a magnet's slopes."}, "notes": ["The slopes leave out spin–orbit coupling, which can change them.", "The remaining notes are on the crystal's structure and ground state.", "The magnetic orders were compared without spin–orbit coupling, which is strong on Ir, and can change which is lowest.", "r²SCAN can choose the wrong magnetic order, or give one to a crystal that really has none."], "caution": "Some of these results are doubtful; see the notes after them.", "values": {"gap_slope_with_pressure_meV_per_GPa": -7.4, "gap_slope_with_log_volume_eV": 0.42, "least_direct_gap_slope_with_log_volume_eV": 0.42, "log_moment_slope_with_log_volume": 0.04, "hydrostatic_bulk_modulus_GPa": 57.3}, "structure": {"cell": {"a": 7.487, "c": 7.287}, "sites": [["Ba", "3a", 0, 0, 0], ["Ir", "3b", 0, 0, 0.5], ["F", "18h", 0.1174, 0.8826, 0.666]], "relaxed_in": "r²SCAN", "starting_structure": "a calculated one from the Alexandria database"}, "ground_state": {"method": "r²SCAN", "program": "The DFT code, and the DFT code for spin–orbit coupling, in r²SCAN's locally collinear form", "energy_above_hull_meV_per_atom": 0, "band_gap_eV": 0.54, "band_gap_with_spin_orbit_eV": 0.82, "magnetic_order": "ferromagnetic", "kind_of_order_is_decided_in_this_method": false}, "notes_on_the_results": {"notes": ["With 2% less and more volume (steps of 0.02 in ln V), and the shape and atoms relaxed, in the same magnetic order, the pressure changes by +1.22 and −1.07 GPa, which is a bulk modulus of 57.3 GPa. Each 1% of volume changes a by 0.36% and c by 0.28%.", "The r²SCAN gap changes by −8 meV when squeezed and by +9 meV when stretched, so dE/d ln V is 0.42 eV and dE/dP is −7.4 meV per GPa.", "The gap stays direct, so the least direct gap has nearly the same slope.", "The integral of the spin density's size, which is 0.14 μB per atom, changes by −0.08% when squeezed and by +0.07% when stretched, so d ln m/d ln V is 0.04. The net moment doesn't change.", "Its elastic constants didn't settle whether the structure is mechanically stable, and these results are for it with its symmetry kept.", "A slope of under 1 eV in the volume is within the method's error, so even its sign is unsure.", "The remaining notes are on the crystal's structure and ground state.", "The magnetic order is undecided, since the lowest states are too close to rank with confidence.", "A distortion to a lower symmetry strains the crystal by up to 2.7% and shifts atoms by up to 0.01 Å, which is averaged out in the structure that is given.", "Without a U, the gap in r²SCAN of a compound with moments on an open d shell can be several times too narrow.", "Spin–orbit coupling takes the ground state's largest spin moment from 0.52 to 0.06 μB.", "The two runs' gaps are 0.85 eV with the coupling and 0.57 eV without it, and the gap that is given adds that change to the ground state's own. The spins' common axis was held where it started, and another may be lower in energy.", "With spin–orbit coupling, Ir's spin density can point many ways within each atom, and r²SCAN has no unique form for that. The run with it takes the locally collinear form, which follows the spin's direction at each point. The gap and Ir's spin can depend strongly on that choice, and on the code. The projected form, which is the DFT code's default and takes only the spin along one axis, tends to give narrower gaps, and the multicollinear form wider ones. None is known to be the most accurate."]}, "run_times": {"this_property": ["r²SCAN relaxation in a fixed cell, 9 runs (8 atoms, 360 k-points, spin-polarised): from 15 s (1 step) to 47 s (6 steps) on 16 vCPUs (AMD EPYC), summing to 3.6 min.", "r²SCAN single point with band energies, 3 runs (8 atoms, 360 k-points, bands at 72 k-points, spin-polarised): 11 to 13 s each on 16 vCPUs (AMD EPYC), summing to 35 s.", "Together these used 67 vCPU-minutes."]}}